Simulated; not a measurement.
{"formula": "Ba2YCu3O7", "space_group": "Pmmm", "property": "sound speeds, the Debye temperature, and rough estimates of the thermal conductivity", "method": {"name": "Christoffel's equation for sound, starting from the crystal as relaxed in BLYP", "program": "dft", "run_in": "BLYP", "by_quantity": ["Debye temperature, longitudinal speed of sound, transverse speed of sound: BLYP, from the elastic constants"], "in_general": "The elastic constants, from strained cells in the ground state's own method, give the speeds and the Debye temperature. Cahill's model gives the conductivity of a glass, and Slack's formula a rough one for the crystal, with no scattering calculated and the anharmonicity guessed from Poisson's ratio. In our test on 51 measured crystals, with r²SCAN's elastic constants, Slack's was typically off by a factor of 2.6, either way. The ground state's own program gives the stresses. Our own scripts fit the elastic constants to them, and apply the published formulas."}, "structure": {"cell": {"a": 3.862, "b": 3.963, "c": 12.132}, "sites": [["Ba", "2q", 0, 0, 0.3209], ["Y", "1a", 0, 0, 0], ["Cu", "1h", 0.5, 0.5, 0.5], ["Cu", "2t", 0.5, 0.5, 0.1443], ["O", "1d", 0.5, 0, 0.5], ["O", "2r", 0, 0.5, 0.1174], ["O", "2s", 0.5, 0, 0.1197], ["O", "2t", 0.5, 0.5, 0.3439]], "relaxed_in": "BLYP", "starting_structure": "a measured one from the Crystallography Open Database"}, "values": {"longitudinal_sound_speed_of_a_polycrystal_in_km/s": 5.08, "shear_sound_speed_of_a_polycrystal_in_km/s": 2.81, "Debye_mean_of_the_sound_speeds_in_km/s": 3.08, "highest_sound_speed_in_any_direction_in_km/s": 6.19, "lowest_sound_speed_in_any_direction_in_km/s": 2.37, "acoustic_impedance_of_a_polycrystal_in_MRayl": 30.3, "Debye_temperature_from_the_elastic_constants_in_K": 377, "least_lattice_thermal_conductivity_at_300_K_by_Cahill's_model_in_W/(m_K)": 0.91, "lattice_thermal_conductivity_at_300_K_by_Slack's_formula_in_W/(m_K)": null}, "notes_on_the_results": {"notes": ["Sound, from the elastic constants by the DFT code's BLYP: in a polycrystal 5.08 km/s lengthwise and 2.81 in shear, from a bulk modulus of 91.1 GPa, a shear modulus of 47.2 GPa and a density of 5.96 g/cm³. Its acoustic impedance is 30.3 MRayl.", "The three waves' speeds in km/s are 5.68, 3.56 and 2.37 along a; 5.85, 3.56 and 2.67 along b; 4.06, 2.67 and 2.37 along c. Over all directions they range from 2.37 to 6.19.", "Debye temperature: 377 K, from a mean speed of 3.08 km/s, which is over the single crystal's directions and weights the slowest waves most.", "Cahill's model gives 0.91 W/(m K) at 300 K for the conductivity that its lattice would have as a glass, which is roughly the least that it could have.", "In BLYP it is a metal, whose electrons carry and scatter heat, so Slack's estimate is left out."]}, "run_times": {"this_calculation": ["BLYP relaxation in a fixed cell for the elastic constants, 6 runs (13 atoms, 1,836 k-points): from 2.7 min (6 steps) to 5.6 min (7 steps) on 16 vCPUs, summing to 27 min."]}}